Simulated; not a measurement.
{"formula": "Li2PbTcCl8", "space_group": "P-1", "property": "band gap", "method": {"name": "HSE06, without phonons or spin–orbit coupling", "program": "dft", "known_error": "In our one test on a magnet of a 4d or 5d metal HSE06's gap was about 2 eV wider than the measured one, and in 44 magnetic insulators of 3d metals it missed by 0.7 eV on average."}, "notes": ["Whether the gap is direct is judged in the zone of the magnetic cell, which is twice as large as the crystal's primitive cell and folds its bands.", "Excitations within a partly filled d shell can absorb light far below this gap.", "Spin–orbit coupling, which is left out, may change this gap.", "The remaining notes are on the crystal's structure and ground state.", "r²SCAN+rVV10 can choose the wrong magnetic order, or give one to a crystal that really has none."], "values": {"band_gap_eV": 2.64, "gap_type": "indirect, but nearly direct", "least_direct_gap_eV": 2.67, "band_gap_with_spin_orbit_eV": null}, "structure": {"cell": {"a": 6.202, "b": 6.342, "c": 8.082, "alpha": 68.14, "beta": 89.5, "gamma": 80.07}, "sites": [["Li", "2i", 0.4699, 0.3246, 0.1939], ["Pb", "1a", 0, 0, 0], ["Tc", "1b", 0, 0, 0.5], ["Cl", "2i", 0.0818, 0.2702, 0.218], ["Cl", "2i", 0.1422, 0.2128, 0.6439], ["Cl", "2i", 0.3457, 0.7706, 0.5236], ["Cl", "2i", 0.4261, 0.7278, 0.0691]], "relaxed_in": "r²SCAN+rVV10", "starting_structure": "a calculated one from the Alexandria database"}, "ground_state": {"method": "r²SCAN+rVV10", "program": "dft", "energy_above_hull_meV_per_atom": 65, "band_gap_eV": 1.78, "band_gap_with_spin_orbit_eV": 1.73, "magnetic_order": "antiferromagnetic"}, "notes_on_the_results": {"notes": ["HSE06 with spin–orbit coupling isn't set up here for magnets. The change that the coupling makes in r²SCAN+rVV10 would leave a gap of 2.59 eV, but what it does to this partly filled shell there needn't hold in HSE06."]}, "run_times": {"this_property": ["HSE06 single point with band energies (24 atoms, 18 k-points, bands at 8 k-points, spin-polarised): 72 s on 32 vCPUs (Intel Xeon)."]}}